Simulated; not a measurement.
{"formula": "Sr4SnBiO", "space_group": "Cmcm", "property": "Bader charges", "method": {"name": "r²SCAN+rVV10, with Bader's analysis of the density", "program": "our DFT code", "known_error": "In our tests on over 100 crystals, our DFT code's and VASP's mean charges of an element differed by 0.01 e in the median, and by about 0.3 e at most, in perchlorates, where our DFT code's match a calculation with all the electrons."}, "notes": ["Sites are numbered by element in the order of the structure's list, and are given only where an element's atoms differ by 0.05 e or more.", "A Bader charge is not an oxidation state: in a salt it's usually smaller, and in an alloy it also counts how the atoms share the space.", "Our own script averages the atoms' charges, and gives any maximum of the density on a bond between two like atoms of a non-metal or metalloid to those atoms.", "Electrons between the atoms, as in an electride, count as an atom's unless the density has a maximum there.", "The values leave out spin–orbit coupling."], "caution": "The crystal's structure or ground state is in some doubt; see the notes after the results.", "structure": {"cell": {"a": 7.118, "b": 17.226, "c": 7.103}, "sites": [["Sr", "4c", 0, 0.0844, 0.25], ["Sr", "4c", 0, 0.4155, 0.25], ["Sr", "8d", 0.25, 0.25, 0], ["Sn", "4c", 0, 0.887, 0.25], ["Bi", "4c", 0, 0.6122, 0.25], ["O", "4c", 0, 0.2493, 0.25]], "relaxed_in": "r²SCAN+rVV10", "starting_structure": "a calculated one from the Alexandria database"}, "values": {"mean_charges_e": {"Sr": 1.37, "Sn": -1.98, "Bi": -1.95, "O": -1.55}, "charges_of_unlike_sites_e": {"Sr1": 1.39, "Sr2": 1.4, "Sr3": 1.34}, "mean_basin_volumes_Å3": {"Sr": 20.9, "Sn": 58.3, "Bi": 58.2, "O": 17.5}}, "ground_state": {"method": "r²SCAN+rVV10", "program": "our DFT code", "energy_above_hull_meV_per_atom": 97, "magnetic_order": "antiferromagnetic", "kind_of_order_is_decided_in_this_method": false}, "notes_on_the_results": {"notes": ["The remaining notes are on the crystal's structure and ground state.", "The magnetic order is undecided, since the lowest states are too close to rank with confidence. Only some starts reach its moments, and DFT often gives such a metal moments that the real one lacks, so this one's may not be real.", "Spin–orbit coupling takes the ground state's largest spin moment from 0.19 to 0.12 μB."]}, "run_times": {"this_property": ["Our DFT code, r²SCAN+rVV10 single point with Bader charges (28 atoms, 100 k-points, spin-polarised): 64 s on 16 vCPUs (AMD EPYC)."]}}